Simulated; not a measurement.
{"formula": "Rb2KZn2F7", "space_group": "I4/mmm", "property": "Bader charges", "method": {"name": "r²SCAN, with Bader's analysis of the density", "program": "our DFT code", "known_error": "In our tests on over 100 crystals, our DFT code's and VASP's mean charges of an element differed by 0.01 e in the median, and by about 0.3 e at most, in perchlorates, where our DFT code's match a calculation with all the electrons."}, "notes": ["A Bader charge is not an oxidation state: in a salt it's usually smaller, and in an alloy it also counts how the atoms share the space.", "Our own script averages the atoms' charges, and gives any maximum of the density on a bond between two like atoms of a non-metal or metalloid to those atoms.", "The remaining notes are on the crystal's structure and ground state.", "The gap of a halide in r²SCAN is typically 25 to 35% too narrow, by our tests."], "values": {"mean_charges_e": {"Rb": 0.9, "K": 0.9, "Zn": 1.51, "F": -0.81}, "mean_basin_volumes_Å3": {"Rb": 24.4, "K": 17.6, "Zn": 8.4, "F": 14.1}}, "structure": {"cell": {"a": 4.093, "c": 21.748}, "sites": [["Rb", "4e", 0, 0, 0.184], ["K", "2a", 0, 0, 0], ["Zn", "4e", 0, 0, 0.4072], ["F", "2b", 0, 0, 0.5], ["F", "4e", 0, 0, 0.3146], ["F", "8g", 0, 0.5, 0.091]], "relaxed_in": "r²SCAN", "starting_structure": "a calculated one, made by putting other elements into a structure from the Materials Project or the Crystallography Open Database and relaxing it with the learned potential PET-OMat"}, "ground_state": {"method": "r²SCAN", "program": "our DFT code", "energy_above_hull_meV_per_atom": 0, "magnetic_order": "none"}, "run_times": {"this_property": ["Our DFT code, r²SCAN single point with Bader charges (12 atoms, 243 k-points): 12 s on 4 vCPUs (Intel Xeon)."]}}